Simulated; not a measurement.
{"formula": "Sc2Pd3Al", "space_group": "P-3m1", "property": "plasma frequency and Fermi velocity", "method": {"name": "r²SCAN", "program": "The DFT code and BoltzTraP2 26.3.1", "known_error": "In our tests on 28 metals, its plasma frequencies missed the measured ones by 13% in the median and were mostly too high, most of all in the magnets Fe and FeSn, at 1.7 and 2.6 times the measured."}, "notes": ["BoltzTraP2 interpolated the bands from 13742 irreducible k-points. The sums over the Fermi surface are at 300 K, without spin–orbit coupling. The plasma frequency is Drude's, unscreened. All electrons are taken to have one mean free path λ, which isn't calculated. Correlations that make electrons heavier are left out."], "structure": {"cell": {"a": 4.543, "c": 11.145}, "sites": [["Sc", "1a", 0, 0, 0], ["Sc", "1b", 0, 0, 0.5], ["Sc", "2d", "1/3", "2/3", 0.1767], ["Pd", "2c", 0, 0, 0.2563], ["Pd", "2d", "1/3", "2/3", 0.4223], ["Pd", "2d", "1/3", "2/3", 0.9092], ["Al", "2d", "1/3", "2/3", 0.6648]], "relaxed_in": "r²SCAN", "starting_structure": "a calculated one from the Alexandria database"}, "values": {"plasma_frequency_eV": 4.58, "rms_fermi_velocity_1e5_m_per_s": 4.82, "resistivity_times_mean_free_path_1e-16_ohm_m2": 12.0, "lowest_plasma_frequency_eV": 4.44, "highest_plasma_frequency_eV": 4.84, "resistivity_times_mean_free_path_along_best_axis_1e-16_ohm_m2": 10.9, "resistivity_times_mean_free_path_along_worst_axis_1e-16_ohm_m2": 12.7}, "ground_state": {"method": "r²SCAN", "program": "dft", "energy_above_hull_meV_per_atom": 14, "magnetic_order": "none"}, "notes_on_the_results": {"notes": ["The plasma frequency is 4.44 eV in the ab plane and 4.84 along c, with a root mean square of 4.58. On their own k-mesh, these sums have 0.57 states per eV and atom at the Fermi level.", "The resistivity times λ is 12.7 × 10⁻¹⁶ Ω m² in the ab plane and 10.9 along c, with a harmonic mean of 12.0."]}, "run_times": {"this_property": ["r²SCAN single point with band energies (12 atoms, 243 k-points, bands at 54 k-points): 22 s on 4 vCPUs (AMD EPYC).", "r²SCAN single point with band energies, 33 runs (12 atoms, 243 k-points): from 12 s (bands at 119 k-points) to 32 s (bands at 982 k-points) on 16 vCPUs (AMD EPYC), summing to 13 min.", "BoltzTraP2, band interpolation and Boltzmann transport, 5 runs (12 atoms, 7 bands): from 4 s (54 irreducible k-points) to 34 s (2,234 irreducible k-points) on 4 vCPUs (AMD EPYC), summing to 56 s.", "BoltzTraP2, band interpolation and Boltzmann transport, 2 runs (12 atoms, 7 bands): 2.3 min (6,341 irreducible k-points) and 23 min (13,742 irreducible k-points) on 32 vCPUs.", "Together these used 17 vCPU-hours."]}}